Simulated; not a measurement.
{"formula": "V3Rh2Ir3", "space_group": "Immm", "property": "orbital make-up of the electronic states", "method": {"name": "r²SCAN, with Löwdin's projections of the states", "program": "our DFT code", "known_error": "In our tests on 61 crystals, our DFT code and VASP agreed within 0.05 eV on a centre and 1 point on a share nine times in ten, but another choice of orbitals often changes a share by 10 to 60% of itself, and typically moves a centre by 0.1 eV, or by 0.3 for an early metal's d and 0.7 for a metal's p."}, "notes": ["Our DFT code projects the states on free atoms' orbitals, made orthogonal by Löwdin's method, and our own script averages over energy, so counts and shares are approximate.", "A shell's centre is the mean energy of the middle 80% of its filled states, over all its element's atoms, and its marks are the means around their 10% and 90% points. Its count includes its share of the bonds, so a formally empty shell has one too.", "Energies are from the Fermi level, and states are counted down to −12 eV, or −17 for V 3d. A shell may have gaps between its marks, so its centre is a mean and needn't be a level. Weight in a distant band can pull a mark far out, and the centre too.", "Densities of states are of both spins, and are converged to about 5%, except beside narrow peaks and in dips. Those at the Fermi level are averaged over about 0.1 eV, so beside a steep edge they take in its tail.", "The rest of the states lies in shells that aren't named, such as most elements' outer s, or in no orbital, as between the atoms. Most metals' empty p shells aren't projected on, so their neighbours' counts and shares take in part of that weight.", "These states are calculated without spin–orbit coupling, which would split Ir 5d.", "The remaining notes are on the crystal's structure and ground state.", "r²SCAN can give a metal moments that are too large, or that the real one lacks, and can choose the wrong order."], "caution": "The crystal's structure or ground state is in some doubt; see the notes after the results.", "values": {"filled_shells": {"V 3d": {"electrons_per_atom": 3.8, "centre_eV": -2.3, "lower_mark_eV": -5.3, "upper_mark_eV": -0.4}, "Rh 4d": {"electrons_per_atom": 8.2, "centre_eV": -3.19, "lower_mark_eV": -5.6, "upper_mark_eV": -0.9}, "Ir 5d": {"electrons_per_atom": 7.9, "centre_eV": -3.55, "lower_mark_eV": -5.6, "upper_mark_eV": -1.1}}, "states_at_the_fermi_level_per_eV_per_atom": 0.76, "mean_states_per_eV_per_atom_in_ranges_from_the_fermi_level": {"−1.5 to 0 eV": 1.04, "−0.3 to 0 eV": 0.82, "0 to 0.3 eV": 0.73, "0 to 1.5 eV": 1.07}, "shares_at_the_fermi_level_percent": {"V 3d": 49, "Ir 5d": 24, "Rh 4d": 15, "the rest": 11}, "states_at_the_fermi_level_per_eV_per_atom_of_its_element": {"V 3d": 1.01, "Rh 4d": 0.47, "Ir 5d": 0.49}}, "structure": {"cell": {"a": 3.669, "b": 3.853, "c": 15.486}, "sites": [["V", "2a", 0, 0, 0], ["V", "4j", 0.5, 0, 0.3706], ["Rh", "4i", 0, 0, 0.2527], ["Ir", "2c", 0.5, 0.5, 0], ["Ir", "4j", 0.5, 0, 0.1238]], "relaxed_in": "r²SCAN", "starting_structure": "a calculated one from the Alexandria database"}, "ground_state": {"method": "r²SCAN", "program": "our DFT code", "energy_above_hull_meV_per_atom": 58, "magnetic_order": "ferromagnetic", "kind_of_order_is_decided_in_this_method": false}, "notes_on_the_results": {"notes": ["Within 1.5 eV of the Fermi level the density of states, per eV and atom and averaged over about 0.1 eV, is highest (1.49) at the upper end of that range. Within 1.5 eV of the Fermi level it is lowest (0.72) at +0.15 eV.", "The remaining notes are on the crystal's structure and ground state.", "The magnetic order is undecided, since the lowest states are too close to rank with confidence."]}, "run_times": {"this_property": ["Our DFT code, r²SCAN single point with density of states (8 atoms, 10×10×10 k-mesh, 18×18×18 k-mesh for the density of states, spin-polarised): 1.8 min on 16 vCPUs (AMD EPYC)."]}}